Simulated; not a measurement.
{"fragment": "SiF3CH3", "formula": "SiCH3F3", "face": "CsCl-type RuSi(110)", "about": "Part of a network of reactions for the thermal atomic layer deposition of RuSi on itself. The slab was cut from the crystal at rev-vdW-DF2's lattice (a = 2.931 Å), and is 6.3 Å thick, with its lowest 50% of atoms held and Ru and Si outermost. In rev-vdW-DF2 it had the lowest surface energy of 8 endings of 5 low-index faces that aren't polar, each in its smallest cell, at chemical potentials midway between those of the film's equilibria with its two neighbouring solids. In rev-vdW-DF2's tests of this slab with Cl, CO and an adatom, a finer k-mesh than the energies' moved an energy of adsorption by up to 0.03 eV (1.5%), a wider cell (where the site was the same) by 0.02 eV (1.1%), and more held layers by 0.04 eV (2.2%), where the percentages are of those energies' mean size. The film is taken to be this form of the crystal, though it may grow in another, or be amorphous.", "method": "Plane-wave PAW DFT. rev-vdW-DF2 made the structures and vibrations, from starts that learned potentials proposed, and r²SCAN+rVV10, optB88-vdW and RPBE are single points on those structures. optB88-vdW is close kin to rev-vdW-DF2, so their agreement shows little, and RPBE has no dispersion, so it binds large fragments too weakly. A star marks what is adsorbed. Each fragment is alone in its cell on a clean face, where a film that grows is crowded and rough. Energies are electronic, with no zero-point energy unless they say so. The slab is Ru32Si32, with its lowest 32 atoms held, in a cell of 0.97 nm² by 25 Å, with a dipole correction. Its k-mesh is 2×2 shifted for structures and 3×3 for energies, which are extrapolated from a Gaussian smearing of 0.2 eV. Each energy had a search for lower electronic states. rev-vdW-DF2's also tested for a magnet, and the other methods have spin only where it found one. Free molecules and solids were relaxed in rev-vdW-DF2 too, in cells and meshes of their own, and each method has one cutoff for them and the slab. Atoms count as bonded within 1.22 times the sum of their covalent radii plus 0.1 Å, and hollows of different stacking aren't told apart. Wavenumbers are with the slab held still, so by the reduced mass the stretch of a bond to one of its atoms is too low, by up to about half where that atom is much the lighter.", "search": "The learned potential PET-MAD relaxed 112 starts, which were made by bringing the free molecule down onto the face, so a form that lies behind a barrier isn't among them. It then tried 96 changes to the lowest. Another learned potential relaxed 144 more starts. DFT relaxed 5 of the proposed structures.", "known_errors": ["Against 9 binding energies of H, O and small molecules on Ru, Rh and Ir, derived from measurements, the mean absolute error was 0.33 eV (29% of the mean size) in rev-vdW-DF2, 0.49 (43%) in r²SCAN+rVV10, 0.33 (29%) in optB88-vdW and 0.29 (25%) in RPBE. In rev-vdW-DF2, all of them were too strong. RPBE's error is mostly that of NH₃ and two alkanes, which it binds too weakly or not at all. In rev-vdW-DF2, 7 differences between them of over 0.2 eV (0.61 on average) were 25% off, and 100% had the right sign. So rev-vdW-DF2 missed our pass mark (0.2 eV and 25%, with differences under 50% off and 85% right in sign). Trends between faces are barely tested. No measured case had a halogen, a precursor or a large ligand, or was on Mo or a compound.", "A random 75 early fragments were searched again, about three times as hard and from another seed. In rev-vdW-DF2 that found a state over 0.1 eV lower (3% of a mean formation energy) in 6 of them, by at most 0.8 eV. The larger ones among them had had about 50 to 65 starts on PET-MAD, where later ones have 112."], "adsorption_energy_eV": {"reaction": "SiF3CH3(g) → SiF3CH3*", "rev-vdW-DF2": -0.28, "r²SCAN+rVV10": -0.35, "optB88-vdW": -0.37, "RPBE": 0.14, "range": "0.51 eV, 179% of their mean size (0.09 eV without RPBE)", "signs": "differ, but only by RPBE's"}, "formation_energy_eV": {"reaction": "CH4(g) + SiH4(g) + 3 HF(g) → SiF3CH3* + 4 H2(g)", "rev-vdW-DF2": -4.14, "r²SCAN+rVV10": -4.47, "optB88-vdW": -4.39, "RPBE": -3.24, "range": "1.23 eV, 30% of their mean size (0.33 eV without RPBE)", "signs": "agree"}, "desorption": {"about": "Whole, by detailed balance with an ideal gas, assuming that every collision sticks with no barrier, on 15 sites a nm². It may react sooner. The adsorbate's atoms vibrate harmonically on a rigid slab, with imaginary modes and those under 50 cm⁻¹ raised to that, which understates the entropy of what is loosely bound.", "°C": [200, 300, 400], "rev-vdW-DF2_zero_point_change_on_adsorbing_eV": 0.01, "free_energy_of_adsorption_at_10_Pa_eV": {"rev-vdW-DF2": [0.85, 1.07, 1.29], "r²SCAN+rVV10": [0.78, 1.0, 1.22], "optB88-vdW": [0.76, 0.98, 1.2]}, "log10_rate_constant_per_s": {"rev-vdW-DF2": [13.0, 13.3, 13.5], "r²SCAN+rVV10": [12.2, 12.7, 12.9], "optB88-vdW": [12.0, 12.5, 12.8], "range": [1.0, 0.8, 0.7]}, "unbound_at_this_structure_or_too_weakly_bound_for_a_rate_in": ["RPBE"]}, "in_rev-vdW-DF2": {"bonded": "no bond to the slab", "bonds_to_the_slab_Å": "none, and the nearest contact is 2.91 Å", "own_bonds_Å": {"C1–H2": 1.1, "C1–H3": 1.1, "C1–H4": 1.1, "C1–Si5": 1.83, "Si5–F6": 1.59, "Si5–F7": 1.6, "Si5–F8": 1.59}, "bader_charge_e": -0.06, "bader_charges_e": {"C1": -0.78, "H2": 0.03, "H3": 0.04, "H4": 0.04, "Si5": 3.17, "F6": -0.84, "F7": -0.87, "F8": -0.86}, "work_function_eV": {"clean": 5.14, "with_it": 5.09}, "largest_move_of_a_slab_atom_Å": 0.01, "wavenumbers_cm-1": "19i 15 18 34 36 48 136 210 211 306 313 363 668 766 768 859 919 938 1259 1393 1396 2925 3006 3037", "structure_Å": "C1 0.00 0.00 3.80; H2 -0.16 -0.32 2.75; H3 0.04 -0.90 4.43; H4 -0.86 0.61 4.10; Si5 1.56 0.96 3.93; F6 1.86 1.40 5.43; F7 1.52 2.30 3.06; F8 2.82 0.12 3.42"}, "run_times": ["a search for a fragment's poses with the learned potential PET-MAD (72 atoms): 449 s on 16 vCPUs (Intel Xeon).", "relaxations with a learned potential, and not DFT (72 atoms): 13 s on one shared H100.", "rev-vdW-DF2 relaxation of a slab, 6 runs (64 to 72 atoms): 22 to 396 s each on 16 vCPUs (AMD EPYC, Intel Xeon).", "rev-vdW-DF2 single point on a slab, with a search for lower electronic states, 3 runs (64 to 72 atoms): 13 to 436 s each on 16 vCPUs (AMD EPYC, Intel Xeon).", "r²SCAN+rVV10 single point on a slab, with a search for lower electronic states, 2 runs (64 to 72 atoms): 79 to 178 s each on 16 vCPUs (AMD EPYC, Intel Xeon).", "optB88-vdW single point on a slab, with a search for lower electronic states, 2 runs (64 to 72 atoms): 22 to 31 s each on 16 vCPUs (AMD EPYC).", "RPBE single point on a slab, with a search for lower electronic states, 2 runs (64 to 72 atoms): 19 to 68 s each on 16 vCPUs (AMD EPYC, Intel Xeon).", "rev-vdW-DF2 force constants of an adsorbate by finite differences in the DFT code, 2 runs (72 atoms): 275 to 635 s each on 16 vCPUs (AMD EPYC, Intel Xeon)."]}